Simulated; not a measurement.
{"formula": "C6H10GdN3O11P2", "space_group": "C2/c", "property": "Bader charges", "method": {"name": "r²SCAN+rVV10, with Bader's analysis of the density", "program": "our DFT code", "known_error": "In our tests on over 100 crystals, our DFT code's and VASP's mean charges of an element differed by 0.01 e in the median, and by about 0.3 e at most, in perchlorates, where our DFT code's match a calculation with all the electrons."}, "notes": ["Sites are numbered by element in the order of the structure's list, and are given only where an element's atoms differ by 0.05 e or more.", "A Bader charge is not an oxidation state: in a salt it's usually smaller, and in an alloy it also counts how the atoms share the space.", "Our own script averages the atoms' charges, and gives any maximum of the density on a bond between two like atoms of a non-metal or metalloid to those atoms.", "The remaining notes are on the crystal's structure and ground state.", "The gap in r²SCAN+rVV10 is typically 20 to 30% too narrow, by our tests.", "r²SCAN+rVV10 can choose the wrong magnetic order, or give one to a crystal that really has none."], "caution": "The crystal's structure or ground state is in some doubt; see the notes after the results.", "structure": {"cell": {"a": 13.586, "b": 10.675, "c": 9.944, "beta": 107.94}, "sites": [["Gd", "4e", 0, 0.1365, 0.25], ["C", "8f", 0.1414, 0.237, 0.9252], ["C", "8f", 0.1785, 0.2548, 0.6972], ["C", "8f", 0.182, 0.2365, 0.083], ["P", "8f", 0.1539, 0.0989, 0.6198], ["O", "4e", 0, 0.5378, 0.25], ["O", "8f", 0.0638, 0.361, 0.3471], ["O", "8f", 0.0772, 0.0336, 0.6764], ["O", "8f", 0.1176, 0.2243, 0.1477], ["O", "8f", 0.127, 0.1139, 0.4621], ["O", "8f", 0.239, 0.4729, 0.3206], ["N", "4e", 0, 0.4227, 0.25], ["N", "8f", 0.2177, 0.2501, 0.8512], ["H", "8f", 0.0866, 0.315, 0.8952], ["H", "8f", 0.0975, 0.1501, 0.8927], ["H", "8f", 0.1071, 0.3096, 0.6658], ["H", "8f", 0.1829, 0.4354, 0.3502], ["H", "8f", 0.2349, 0.3027, 0.6576]], "relaxed_in": "r²SCAN+rVV10", "starting_structure": "a measured one from the Crystallography Open Database"}, "values": {"mean_charges_e": {"Gd": 2.34, "C": 0.52, "P": 3.68, "O": -1.21, "N": -0.57, "H": 0.22}, "charges_of_unlike_sites_e": {"C1": 0.33, "C2": -0.3, "C3": 1.54, "O1": -0.54, "O2": -0.59, "O3": -1.54, "O4": -1.28, "O5": -1.54, "O6": -1.43, "N1": 0.89, "N2": -1.3, "H1": 0.11, "H2": 0.13, "H3": 0.09, "H4": 0.64, "H5": 0.12}, "mean_basin_volumes_Å3": {"Gd": 13.9, "C": 7.7, "P": 3.5, "O": 16.4, "N": 9.1, "H": 5.0}}, "ground_state": {"method": "r²SCAN+rVV10", "program": "our DFT code", "energy_above_hull_meV_per_atom": 302, "magnetic_order": "ferromagnetic", "kind_of_order_is_decided_in_this_method": false}, "notes_on_the_results": {"notes": ["The basins leave out 5% of the cell, where the density is under 0.001 electrons per bohr³.", "The remaining notes are on the crystal's structure and ground state.", "The magnetic order is undecided, since the lowest states are too close to rank with confidence."]}, "run_times": {"this_property": ["Our DFT code, r²SCAN+rVV10 single point with Bader charges (66 atoms, 60 k-points, spin-polarised): 2.3 min on 16 vCPUs (AMD EPYC)."]}}